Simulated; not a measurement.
{"formula": "SrPt(BO3)2", "space_group": "R-3", "property": "lattice thermal conductivity", "of": {"temperature_K": 600}, "method": {"name": "the phonons' Boltzmann equation with three-phonon, four-phonon and isotope scattering, and wave-like tunnelling between branches, on forces from r²SCAN", "program": "The DFT code, phono3py 4.13 and FourPhonon 1.3, with our own scripts for the force constants", "known_error": "In our test of r²SCAN near 300 K on 44 crystals that are bonded in three dimensions, it lay typically 13% above single crystals' measured values and 50% above polycrystals', and one in ten was off by a factor of 2."}, "notes": ["The crystal is taken as perfectly ordered, and any mixing of its elements on one kind of site, as in a solid solution, would usually lower the conductivity, and greatly if their masses differ widely.", "The conductivity is a mean over directions, for the perfect lattice as it is at 0 K, whether or not that survives to this temperature.", "The force constants were fitted to the forces in 142 randomly displaced supercells, with Born charges found by perturbation theory with r²SCAN.", "The strongest bonds set the cubic forces' share, which says little of a loosely held atom.", "The carriers' medians are weighted by the heat that each mode carries, and that of the free path needn't be the product of the other two. These medians follow whichever modes still carry the heat, so more scattering can raise them.", "The carriers' speed along a direction is only its part that way, and the figures that name no direction are of the mean.", "Branches are counted from the lowest at each wavevector.", "The phonons' mesh has 1,089 wavevectors, and a listed mode's share of the heat is that of all its equivalent wavevectors together. The modes nearest Γ also stand for the longer waves that the mesh misses, so their shares, and those of the lowest frequencies, depend on the mesh.", "Tunnelling between branches is in the conductivity, and is left out of the shares of the heat and of the medians.", "Wavevectors q are in the reciprocal axes of the conventional cell.", "The values leave out spin–orbit coupling.", "The remaining notes are on the crystal's structure and ground state.", "In our tests on compounds of Rh, Ir, Pd, Pt or Au with oxygen or a halogen, the gap in r²SCAN was typically 30 to 50% narrower than HSE06's, which may itself be too wide."], "structure": {"cell": {"a": 4.86, "c": 16.907}, "sites": [["Sr", "3a", 0, 0, 0], ["Pt", "3b", 0, 0, 0.5], ["B", "6c", 0, 0, 0.23], ["O", "18f", 0.0338, 0.405, 0.9023]], "relaxed_in": "r²SCAN", "starting_structure": "a calculated one, made by putting other elements into a structure from the Materials Project or the Crystallography Open Database and relaxing it with the learned potential PET-OMat"}, "values": {"conductivity_W_per_m_K": 4.9, "conductivity_by_axis_W_per_m_K": {"a": 6.0, "b": 6.0, "c": 2.7}, "isotopically_pure_conductivity_W_per_m_K": 5.0, "conductivity_in_100_nm_grains_W_per_m_K": 3.7, "conductivity_by_axis_within_one_100_nm_grain_W_per_m_K": {"a": 4.6, "b": 4.6, "c": 1.9}, "frequency_below_which_heat_is_carried_in_100_nm_grains_cm-1": {"50%": 80, "90%": 186}, "percent_of_heat_by_the_lowest_three_branches_in_100_nm_grains": 73, "lattice_thermal_diffusivity_mm2_per_s": 1.6, "isochoric_heat_capacity_MJ_per_m3_K": 3.04, "heat_carriers": {"median_free_path_nm": 26, "median_speed_km_per_s": 3.0, "median_lifetime_ps": 6.9, "percent_of_heat_capacity_that_carries_half_the_heat": 0.9}, "heat_carriers_along_the_best_direction": {"median_speed_km_per_s": 2.5, "median_lifetime_ps": 6.8, "percent_of_heat_capacity_that_carries_half_the_heat": 0.59}, "heat_carriers_along_the_worst_direction": {"median_speed_km_per_s": 2.0, "median_lifetime_ps": 9.5, "percent_of_heat_capacity_that_carries_half_the_heat": 0.35}, "frequency_below_which_heat_is_carried_cm-1": {"50%": 69, "90%": 165}, "percent_of_heat_by_frequency_cm-1": {"0 to 25": 5, "25 to 50": 29, "50 to 75": 23, "75 to 100": 18, "100 to 125": 8, "125 to 150": 5, "150 to 175": 3, "175 to 200": 3, "200 to 225": 1, "225 to 250": 0, "over 250": 5}, "percent_of_heat_by_branch": {"1": 22, "2": 31, "3": 26, "4": 5, "5": 4, "6": 3, "7 to 30": 9}, "modes_that_carry_the_most_heat": [{"branch": 3, "at": "q = (1/11, 0, 0)", "equivalent_wavevectors": 6, "frequency_cm-1": 47, "speed_km_per_s": 6.5, "lifetime_ps": 18, "percent_of_heat": 6.0}, {"branch": 2, "at": "q = (1/11, 0, 0)", "equivalent_wavevectors": 6, "frequency_cm-1": 27, "speed_km_per_s": 4.0, "lifetime_ps": 28, "percent_of_heat": 3.6}, {"branch": 2, "at": "q = (1/11, 0, 1/3)", "equivalent_wavevectors": 6, "frequency_cm-1": 27, "speed_km_per_s": 2.9, "lifetime_ps": 50, "percent_of_heat": 2.9}, {"branch": 1, "at": "q = (1/11, 0, 1/3)", "equivalent_wavevectors": 6, "frequency_cm-1": 24, "speed_km_per_s": 3.2, "lifetime_ps": 42, "percent_of_heat": 2.8}, {"branch": 3, "at": "q = (0, 1/11, 1/3)", "equivalent_wavevectors": 6, "frequency_cm-1": 52, "speed_km_per_s": 5.7, "lifetime_ps": 11, "percent_of_heat": 2.3}, {"branch": 3, "at": "q = (0, 0, 1/3)", "equivalent_wavevectors": 2, "frequency_cm-1": 31, "speed_km_per_s": 4.7, "lifetime_ps": 38, "percent_of_heat": 2.2}, {"branch": 1, "at": "q = (0, 1/11, 1/3)", "equivalent_wavevectors": 6, "frequency_cm-1": 29, "speed_km_per_s": 3.1, "lifetime_ps": 31, "percent_of_heat": 2.0}, {"branch": 3, "at": "q = (1/11, 1/11, 0)", "equivalent_wavevectors": 6, "frequency_cm-1": 81, "speed_km_per_s": 6.2, "lifetime_ps": 8.9, "percent_of_heat": 2.0}], "heat_capacity_weighted_anharmonic_linewidth_percent_of_frequency": 2.5, "cubic_forces_at_classical_thermal_displacements_percent_of_harmonic": 19, "four_phonon_percent_of_heat_carrying_phonons_scattering": 12, "tunnelling_percent_of_conductivity": 6}, "ground_state": {"method": "r²SCAN", "program": "dft", "energy_above_hull_meV_per_atom": 17, "magnetic_order": "none"}, "notes_on_the_results": {"notes": ["The conductivity would be 14% higher without four-phonon scattering, and 1% lower in the relaxation-time approximation.", "Our own correction for the longest sound waves, which phono3py's mesh samples poorly, gives 11% of the conductivity.", "The grains' walls are taken to scatter every phonon. The conductivity in grains includes 0.32 W/(m K) of tunnelling, which was calculated again with the walls' scattering added to the modes' widths. The values by axis within one grain include tunnelling.", "Tunnelling isn't calculated again for the mean values without four-phonon scattering and with one isotope of each element, but is held at 0.32 W/(m K).", "By the fitted force constants, the lowest optical mode at Γ is 121 cm⁻¹, moving the atoms mostly perpendicular to c, with 72% of its kinetic energy on Sr, 14% on O and 13% on Pt; and the lowest mode of the waves that double the cell, at q = (0, 0, 3/2), is 64 cm⁻¹, moving the atoms mostly perpendicular to c, with 63% of its kinetic energy on Pt and 31% on O. A mode can be low because its atoms are heavy, so these shares needn't show which atom is held most loosely.", "A separate calculation of its harmonic spectrum, by frozen waves, found no imaginary mode at its own wavevectors."]}, "run_times": {"this_property": ["Drawing of randomly displaced supercells: 2 s on 4 vCPUs (AMD EPYC).", "r²SCAN single point, 142 runs: from 7 s (30 atoms, 2×2×2 k-mesh) to 25 s (50 atoms, 2×2×2 k-mesh) on 4 vCPUs (AMD EPYC), summing to 34 min.", "r²SCAN single point, 4 runs (50 atoms, 12 k-points): 9 to 10 s each on 16 vCPUs (AMD EPYC), summing to 39 s.", "r²SCAN DFPT permittivity and Born charges with their ground state (10 atoms, 196 k-points, further k-points of its own for the field's response): 8 s on 16 vCPUs (AMD EPYC).", "phono3py and FourPhonon, phonon Boltzmann transport with three-phonon scattering and randomly sampled four-phonon processes, after a fit of force constants to given forces (10 atoms, 1,089 three-phonon q-points): 4.8 min on 16 vCPUs (AMD EPYC).", "Together these used 3.8 vCPU-hours."]}}